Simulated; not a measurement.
{"formula": "MgBeSe2", "space_group": "I-42d", "property": "electronic permittivity and Born charges", "method": {"name": "HSE06 perturbation theory, with the ions held, on the structure from r²SCAN", "program": "dft", "known_error": "In our tests of HSE06 on 19 crystals without moments, the electronic permittivity was typically 2% from the measured one, and at worst 35% too low."}, "notes": ["Those differ slightly, which adds to the error of any difference between the runs, and can by itself fail a check.", "The indices and the reflectance, at normal incidence, hold well below the gap and above the vibrations, and the polarisability is by Clausius and Mossotti's relation. A single permittivity is a mean over directions, and the single index and the reflectance follow from the mean electronic permittivity. The principal indices are listed lowest first, and the birefringence is their spread.", "Tensors have x along a and y in the plane of a and b, and a Born tensor is that of the atom at its site's listed position, with a row for each direction of the field.", "The structure's stability wasn't tested in HSE06.", "The remaining notes are on the crystal's structure and ground state.", "The gap in r²SCAN is typically 20 to 30% too narrow, by our tests."], "values": {"electronic_permittivity": 4.95, "refractive_index": 2.22, "principal_refractive_indices": [2.22, 2.227, 2.227], "birefringence": 0.007, "reflectance_below_the_gap": 0.144, "electronic_polarisability_Å3_per_formula_unit": 11.6, "electronic_permittivity_tensor": [[4.96, 0, 0], [0, 4.96, 0], [0, 0, 4.93]], "born_charges_e": [{"site": "Mg", "mean": 1.92, "tensor": [[2.0, 0.04, 0], [-0.04, 2.0, 0], [0, 0, 1.77]]}, {"site": "Be", "mean": 1.72, "tensor": [[1.66, -0.05, 0], [0.05, 1.66, 0], [0, 0, 1.84]]}, {"site": "Se", "mean": -1.82, "tensor": [[-1.78, 0, 0], [0, -1.89, 0.28], [0, 0.25, -1.81]]}]}, "structure": {"cell": {"a": 5.644, "c": 10.715}, "sites": [["Mg", "4a", 0, 0, 0], ["Be", "4b", 0, 0, 0.5], ["Se", "8d", 0.2962, 0.25, 0.125]], "relaxed_in": "r²SCAN", "starting_structure": "a calculated one from the Alexandria database"}, "ground_state": {"method": "r²SCAN", "program": "dft", "energy_above_hull_meV_per_atom": 44, "magnetic_order": "none"}, "run_times": {"this_property": ["HSE06 single point (8 atoms, 16 k-points): 12 s on 16 vCPUs (AMD EPYC).", "HSE06 DFPT permittivity and Born charges with their ground state (8 atoms, 16 k-points): 2.8 min on 16 vCPUs (AMD EPYC).", "HSE06 DFPT permittivity and Born charges with their ground state (8 atoms, 75 k-points, 144-point k-mesh for the field's response in a reduced basis, 864-point k-mesh for the sum of the electric susceptibility, 3×3×3 k-mesh for the exact exchange in that response): 20 min on 32 vCPUs (AMD EPYC).", "r²SCAN DFPT permittivity and Born charges with their ground state (8 atoms, 16 k-points): 38 s on 4 vCPUs (AMD EPYC).", "r²SCAN DFPT permittivity and Born charges with their ground state (8 atoms, 75 k-points, further k-points of its own for the field's response): 27 s on 4 vCPUs (AMD EPYC).", "Together these used 11 vCPU-hours."]}}